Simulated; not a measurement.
{"formula": "ScMg2Pt3", "space_group": "P4/mmm", "property": "Bader charges", "method": {"name": "r²SCAN, with Bader's analysis of the density", "program": "our DFT code", "known_error": "In our tests on over 100 crystals, our DFT code's and VASP's mean charges of an element differed by 0.01 e in the median, and by about 0.3 e at most, in perchlorates, where our DFT code's match a calculation with all the electrons."}, "notes": ["Sites are numbered by element in the order of the structure's list, and are given only where an element's atoms differ by 0.05 e or more.", "A Bader charge is not an oxidation state: in a salt it's usually smaller, and in an alloy it also counts how the atoms share the space.", "Our own script averages the atoms' charges, and gives any maximum of the density on a bond between two like atoms of a non-metal or metalloid to those atoms.", "Electrons between the atoms, as in an electride, count as an atom's unless the density has a maximum there.", "The values leave out spin–orbit coupling."], "values": {"mean_charges_e": {"Sc": 1.68, "Mg": 1.62, "Pt": -1.64}, "charges_of_unlike_sites_e": {"Pt1": -1.7, "Pt2": -1.61}, "mean_basin_volumes_Å3": {"Sc": 9.6, "Mg": 5.2, "Pt": 25.8}}, "structure": {"cell": {"a": 3.303, "c": 8.947}, "sites": [["Sc", "1a", 0, 0, 0], ["Mg", "2g", 0, 0, 0.34], ["Pt", "1d", 0.5, 0.5, 0.5], ["Pt", "2h", 0.5, 0.5, 0.1702]], "relaxed_in": "r²SCAN", "starting_structure": "a calculated one from the Alexandria database"}, "ground_state": {"method": "r²SCAN", "program": "our DFT code", "energy_above_hull_meV_per_atom": 7, "magnetic_order": "none"}, "run_times": {"this_property": ["Our DFT code, r²SCAN single point with Bader charges (6 atoms, 968 k-points): 16 s on 4 vCPUs (AMD EPYC)."]}}